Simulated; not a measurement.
{"formula": "Co2SiO4", "space_group": "Imma", "property": "orbital make-up of the electronic states", "method": {"name": "r²SCAN+U (U = 2.3 eV on Co), with Löwdin's projections of the states", "program": "our DFT code", "known_error": "In our tests on eleven compounds of Cr to Ni, VASP's U, which acts on other orbitals than our DFT code's, gave the d states 1 to 9 points more of the valence edge, in one made the lowest empty state another band's, and moved the d states' centre up by up to 0.4 eV and the anion's p down by up to 0.6 in the five where those were compared, while another choice of orbitals often changes a share by 10 to 60% of itself."}, "notes": ["Our DFT code projects the states on free atoms' orbitals, made orthogonal by Löwdin's method, and our own script averages over energy, so counts and shares are approximate.", "A shell's centre is the mean energy of the middle 80% of its filled states, over all its element's atoms, and its marks are the means around their 10% and 90% points. Its count includes its share of the bonds, so a formally empty shell has one too.", "What a shell has below the lowest energy that is counted, as in the 2s bands of N, O and F, is left out, so its count can be short.", "Energies are from the valence-band top, and states are counted down to −12 eV. A shell may have gaps between its marks, so its centre is a mean and needn't be a level. Weight in a distant band can pull a mark far out, and the centre too.", "The U lowers the filled states of the shell that it acts on and raises the empty ones, so these figures depend on its size.", "The shares of the highest filled and the lowest empty state are means over any states that are degenerate with them. Those within 0.3 eV can differ, since a flatter band nearby can outweigh that state.", "The rest of the states lies in shells that aren't named, such as most elements' outer s, or in no orbital, as between the atoms. Most metals' empty p shells aren't projected on, so their neighbours' counts and shares take in part of that weight.", "The remaining notes are on the crystal's structure and ground state.", "The measured crystal that matches it was made under high pressure, and may be only metastable at normal pressure.", "A real form can lie above another if it is made at high pressure or temperature. DFT can also misrank two forms, as r²SCAN puts rutile above anatase, and hcp Co above bcc.", "In our tests on oxides, the gap in r²SCAN with a U missed measured ones by 0.5 eV on average, and was about as often too wide as too narrow.", "r²SCAN+U can choose the wrong magnetic order, or give one to a crystal that really has none."], "caution": "The crystal's structure or ground state is in some doubt; see the notes after the results.", "values": {"filled_shells": {"Co 3d": {"electrons_per_atom": 7.2, "centre_eV": -2.78, "lower_mark_eV": -5.6, "upper_mark_eV": -0.5}, "Si 3p": {"electrons_per_atom": 0.9, "centre_eV": -5.85, "lower_mark_eV": -7.5, "upper_mark_eV": -2.6}, "O 2p": {"electrons_per_atom": 5.2, "centre_eV": -4.1, "lower_mark_eV": -7.1, "upper_mark_eV": -1.2}}, "shares_within_0.3_eV_of_the_valence_band_top_percent": {"Co 3d": 65, "O 2p": 33, "the rest": 2}, "shares_within_0.3_eV_of_the_conduction_band_bottom_percent": {"Co 3d": 93, "O 2p": 4, "Si 3p": 1, "the rest": 2}, "shares_of_the_highest_filled_state_percent": {"Co 3d": 72, "O 2p": 27, "the rest": 1}, "shares_of_the_lowest_empty_state_percent": {"Co 3d": 93, "O 2p": 4, "Si 3p": 1, "the rest": 2}}, "structure": {"cell": {"a": 5.762, "b": 11.542, "c": 8.33}, "sites": [["Co", "4a", 0, 0, 0], ["Co", "4e", 0, 0.25, 0.0274], ["Co", "8g", 0.25, 0.624, 0.25], ["Si", "8h", 0, 0.1214, 0.3837], ["O", "4e", 0, 0.25, 0.2854], ["O", "4e", 0, 0.25, 0.7813], ["O", "8h", 0, 0.014, 0.2562], ["O", "16j", 0.2353, 0.1229, 0.4934]], "relaxed_in": "r²SCAN+U (U = 2.3 eV on Co)", "starting_structure": "a measured one from the Crystallography Open Database"}, "ground_state": {"method": "r²SCAN+U", "program": "our DFT code", "energy_above_hull_meV_per_atom": 23, "magnetic_order": "antiferromagnetic"}, "notes_on_the_results": {"notes": ["The remaining notes are on the crystal's structure and ground state.", "The crystal lies 23 meV per atom above another structure of this formula, one from the Materials Project in space group Pnma.", "The electrons with a U may settle in several states, and this is the lowest that a search found in this cell."]}, "run_times": {"this_property": ["Our DFT code, r²SCAN+U single point with density of states (56 atoms, 45 k-points, 350-point k-mesh for the density of states, spin-polarised): 31 min on 16 vCPUs (AMD EPYC)."]}}